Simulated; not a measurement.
{"formula": "K2LiAlBi2", "space_group": "Ibam", "property": "refractive index and optical absorption", "method": {"name": "r²SCAN with spin–orbit coupling, by independent particles, with the shift that would give HSE06's gap without the coupling, and without excitons, local fields or phonons", "program": "dft", "known_error": "In our tests it missed 15 measured gaps of compounds of Tl, Pb or Bi by 0.4 eV on average, mostly too low, and eight refractive indices were 4% too high."}, "notes": ["Each transition is smeared by 0.1 eV, which limits how well an onset is placed.", "The remaining notes are on the crystal's structure and ground state.", "The ground state's two gaps alone don't show whether spin–orbit coupling has inverted the bands.", "Without spin–orbit coupling, the gap in r²SCAN+rVV10 of a compound of Pb, Bi or Po can be far wider than the real one, as it is in PbTe and Bi₂Te₃.", "With spin–orbit coupling a gap in r²SCAN+rVV10 is usually too narrow, unless the bands are inverted, so it needn't be nearer the real one than the gap without."], "values": {"refractive_index_at_long_wavelengths": 3.13, "electronic_permittivity": 9.82, "refractive_index_at_589_nm": 3.41, "refractive_index_at_589_nm_by_polarisation": {"along a": 3.23, "along b": 3.35, "along c": 3.65}, "birefringence_at_long_wavelengths": 0.318, "birefringence_at_589_nm": 0.418, "abbe_number": null, "onset_of_direct_absorption_at_1_per_μm_eV": 0.93, "onset_above_band_gap_eV": 0.24, "onset_of_direct_absorption_at_10_per_μm_eV": 1.7, "direct_absorption_at_589_nm_per_μm": 24, "efficiency_of_an_ideal_solar_cell_0.5_μm_thick_by_direct_absorption_percent": 19.4}, "structure": {"cell": {"a": 6.808, "b": 16.058, "c": 6.85}, "sites": [["K", "8j", 0.2354, 0.1695, 0], ["Li", "4a", 0, 0, 0.25], ["Al", "4b", 0.5, 0, 0.25], ["Bi", "8j", 0.2303, 0.4008, 0]], "relaxed_in": "r²SCAN+rVV10", "starting_structure": "a calculated one, made by putting other elements into a structure from the Materials Project or the Crystallography Open Database and relaxing it with the learned potential PET-OMat"}, "ground_state": {"method": "r²SCAN+rVV10", "program": "dft", "energy_above_hull_meV_per_atom": 0, "magnetic_order": "none"}, "notes_on_the_results": {"notes": ["Every transition is moved up by 0.06 eV, which without the coupling would make the least direct gap 1.24 eV, as in HSE06. The coupling narrows r²SCAN's least direct gap by 0.53 eV, to 0.65 eV, which the shift makes 0.71 eV. It narrows r²SCAN's band gap by 0.55 eV, and the same change turns the 1.24 eV in HSE06 into 0.69 eV.", "Some polarisation reaches 1 per μm at 0.92 eV, and at 1.16 eV all of them do, a spread of 0.24 eV. By axis, it is first reached at 0.92 eV along a, 1.16 eV along b and 0.92 eV along c.", "Up to 8 eV, the mean ε₂, smoothed by 0.1 eV, has a peak of 13 at 3.5 eV.", "Light of 589 nm lies above the direct gap, so the index there is the real part of a complex one, which we haven't tested and which can change fast with the wavelength. The mean index doesn't rise from 656 nm to 486, where it is 3.72 and 3.21, so it has no Abbe number.", "Sunlight (AM1.5G) offers 60.9 mA/cm² above the band gap of 0.69 eV, of which a film 500 nm thick on a mirror, with no reflection at its front, absorbs 51.4. With only the radiative loss of a perfect absorber with that gap, a film's efficiency would be 19.4%.", "Without the coupling, by the same functional and shift, absorption would reach 1 per μm at 1.40 eV, which is 0.16 eV above its band gap of 1.24 eV; the spread between polarisations would be 0.27 eV; at 589 nm the absorption would be 14 per μm and the index 3.80; a film's efficiency would be 28.9%."]}, "run_times": {"this_property": ["r²SCAN single point, 2 runs (12 atoms): 12 s (32 k-points) and 20 s (120 k-points) on 4 vCPUs (Intel Xeon).", "r²SCAN single point with band energies (12 atoms, 32 k-points, bands at 60 k-points): 9 s on 16 vCPUs (Intel Xeon).", "r²SCAN single point with band energies, 3 runs (12 atoms, 32 k-points): from 10 s (bands at 5 k-points) to 22 s (bands at 33 k-points) on 4 vCPUs (Intel Xeon), summing to 45 s.", "HSE06 single point with band energies (12 atoms, 48 k-points, bands at 3 k-points): 30 s on 16 vCPUs (Intel Xeon).", "r²SCAN+SOC single point with band energies (12 atoms, 32 k-points, with a search for the band edges over many further k-points): 14 s on 16 vCPUs (Intel Xeon).", "r²SCAN+SOC single point with independent-particle optics (12 atoms, 64 k-points, 1,728-point k-mesh for the optics, 240 bands): 4.6 min on 16 vCPUs (AMD EPYC).", "r²SCAN single point with independent-particle optics (12 atoms, 64 k-points, 1,728-point k-mesh for the optics, 120 bands): 82 s on 16 vCPUs (Intel Xeon).", "r²SCAN single point with independent-particle optics (12 atoms, 48 k-points, 120 bands, k·p interpolation between the k-points): 76 s on 4 vCPUs (Intel Xeon).", "Together these used 2.0 vCPU-hours."]}}